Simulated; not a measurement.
{"series": "Defects on Sb's site in GaSb, at a charge of −1, as scatterers of heat", "what_changes": "the guest", "about": "These values are gathered from the members' own records, and the series may have further members that aren't given here. A pair of members is compared in the methods that have both. The methods disagree on it if two put it in opposite orders, each by more than any stated margin, and it's otherwise too close to tell if one is within that margin. Signs are counted likewise. A percentage is null where the mean size is within the margin. Agreement between methods doesn't show that they're right.", "quantities": [{"quantity": "the thermal resistivity that 1e20 defects per cm³ add at 300 K, in m K/kW", "methods_and_checks": ["Each value is from VASP's force constants in that method, our T-matrix for one defect, and phono3py's Boltzmann equation, with our own sum over the three lowest branches. HSE06 and PBEsol take part of their force constants from r²SCAN, so the three aren't independent. Scattering by free carriers is left out, and for dopants that give them the measured added resistivity is typically four times r²SCAN's. For other impurities r²SCAN's is typically off by a factor of 1.6, either way. Both missed our pass mark of 1.5. Defects nearly always lower the conductivity, so the tally of signs says little here."]}, {"quantity": "the fall in the conductivity, as a mean over directions, at 300 K with 1e20 defects per cm³, in per cent", "methods_and_checks": ["Each value is from VASP's force constants in that method, our T-matrix for one defect, and phono3py's Boltzmann equation, with our own sum over the three lowest branches. HSE06 and PBEsol take part of their force constants from r²SCAN, so the three aren't independent. Scattering by free carriers is left out, and for dopants that give them the measured added resistivity is typically four times r²SCAN's. For other impurities r²SCAN's is typically off by a factor of 1.6, either way. Both missed our pass mark of 1.5. Defects nearly always lower the conductivity, so the tally of signs says little here."]}, {"quantity": "the guest's mean stiffness against being moved alone, as a change in per cent from that of the atom that it replaces", "methods_and_checks": ["Each value is from VASP's force constants in that method, our T-matrix for one defect, and phono3py's Boltzmann equation, with our own sum over the three lowest branches. HSE06 and PBEsol take part of their force constants from r²SCAN, so the three aren't independent. Scattering by free carriers is left out, and for dopants that give them the measured added resistivity is typically four times r²SCAN's. For other impurities r²SCAN's is typically off by a factor of 1.6, either way. Both missed our pass mark of 1.5."]}]}